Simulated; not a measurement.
{"formula": "WOBr4", "space_group": "I4", "property": "point defect", "of": {"defect": "S on Br's site"}, "method": {"name": "DD-RSH-CAM supercell at one k-point, with the atoms held where r²SCAN+rVV10 left them after a search in PBEsol, and corrected for its size", "program": "VASP 6.6.1, with our DFT code for the band gap and the permittivities, and pydefect 0.10.1 for the correction", "known_error": "Four deep acceptors' levels were 0.4 to 1.2 eV deeper than measured."}, "notes": ["Charges from +3 to −1 were calculated, in a supercell of 48 atoms whose images lie 11.9 Å apart. There, at one mean-value k-point, away from Γ, VASP relaxed 15 defect structures with PBEsol, and then, with r²SCAN+rVV10, the best at each charge that the defect held. A relaxation stops, often at its first step in the second functional, once it is predicted to gain under 4 meV more in the first or 8 meV in the second, and that gain is counted. One that runs out of steps may have up to 50 meV left. The size correction (after Kumagai and Oba) uses a static permittivity of 8.2 to 9.4 by axis.", "The remaining notes are on the crystal's structure and ground state.", "The gap of a halide in r²SCAN+rVV10 is typically 25 to 35% too narrow, by our tests.", "With spin–orbit coupling a gap in r²SCAN+rVV10 is usually too narrow, so it needn't be nearer the real one than the gap without."], "caution": "Some of these results are doubtful; see the notes after them.", "structure": {"cell": {"a": 9.03, "c": 3.85}, "sites": [["W", "2a", 0, 0, 0], ["O", "2a", 0, 0, 0.4557], ["Br", "8c", 0.0715, 0.7388, 0.9377]], "relaxed_in": "r²SCAN+rVV10", "starting_structure": "a calculated one from the Materials Project"}, "values": {"host_band_gap_eV": 2.27, "stable_charges": [3, 1, -1], "further_charges_may_be_stable": true, "transition_levels": [{"charges": "+3/+1", "above_valence_band_eV": 0.53, "below_conduction_band_eV": 1.74}, {"charges": "+1/-1", "above_valence_band_eV": 1.58, "below_conduction_band_eV": 0.69}]}, "ground_state": {"method": "r²SCAN+rVV10", "program": "our DFT code", "energy_above_hull_meV_per_atom": 0, "magnetic_order": "none"}, "notes_on_the_results": {"notes": ["VASP then ran DD-RSH-CAM on six of the defect's structures and on the perfect cell, with the atoms held. Those are the states that were stable in r²SCAN or might become so, and the hybrid hasn't tested any other charge. The valence-band top is the perfect cell's highest level, moved by r²SCAN's step from its k-point to the true top, and the gap of 2.3 eV is DD-RSH-CAM's by our DFT code. These values leave out spin–orbit coupling, which narrows the ground state's gap by 0.21 eV. DD-RSH-CAM's share of exact exchange falls from 100% at short range to 16% at long range, which is the inverse of the crystal's electronic permittivity, and is half way between at 0.4 Å. Where a band edge is made of d levels whose shell isn't full, DD-RSH-CAM's gap can be far too wide: by 1 to 3 eV in the monoxides from MnO to NiO (Liu et al., 2020, J. Phys.: Condens. Matter 32, 015502). In our tests it is 0.7 eV too wide in TiO₂, whose shell is empty, and in LiCoO₂, whose cobalt has no moment, it is 6.5 eV where HSE06 gives 4.2.", "As the Fermi level rises through the gap, the defect's charge goes from +3 to +1, then −1. (+3/+1) lies 0.53 eV above the valence-band top and 1.74 eV below the conduction-band bottom. It takes more than one electron at once (negative U), and there the charge +2 lies 0.18 eV higher. (+1/−1) lies 1.58 eV above the valence-band top and 0.69 eV below the conduction-band bottom. It takes more than one electron at once, but there the charge 0 lies 0.04 eV higher, so near that a negative U isn't shown.", "Counting from the valence-band top, the study from r²SCAN+rVV10's energies, in HSE06's gap of 1.8 eV, has (+3/+1) at 0.11 eV; (+1/−1) at 1.06 eV. That puts (+3/+1) 1.70 eV and (+1/−1) 0.74 eV below HSE06's conduction-band bottom.", "At a charge of −1, it has 1 W at 2.13 Å, where Br had 1 W at 2.46 Å. At a charge of +1, it has 1 Br at 2.21 Å and 1 W at 2.34 Å, where Br had 1 W at 2.46 Å, and lies 1.2 Å off the site. At a charge of +3, it has 2 Br at 2.16 to 2.37 Å and 1 W at 2.54 Å, where Br had 1 W at 2.46 Å, and lies 2.0 Å off the site, and 2 Br atoms have moved 0.9 to 1.0 Å off their sites, and two Br have formed a bond of 2.71 Å.", "At a charge of +3, DD-RSH-CAM leaves a force of 1.0 eV/Å, net of any in the perfect cell, on an atom, so that state might gain up to some tenths of an eV by relaxing.", "At a charge of +3 it has moved so far that it is really an interstitial beside a vacancy. Only the nearest neighbours are listed, so longer bonds may be left out.", "In the study in r²SCAN, the last hole at a charge of +3 is bound hardly more deeply, if at all, than one that traps itself in the perfect crystal, which gains 0.31 eV with its self-interaction avoided. So it may belong or pass to the host, and that charge may not be stable."]}, "run_times": {"this_property": ["Our DFT code, r²SCAN DFPT permittivity and Born charges with their ground state (6 atoms, 160 k-points, further k-points of its own for the field's response): 9 s on 16 vCPUs (AMD EPYC).", "Our DFT code, RPA@r²SCAN dielectric matrix at one q-point with its ground state (6 atoms, 3 k-points, 655 empty bands, 150 eV screening cutoff): 29 s on 16 vCPUs (Intel Xeon).", "Our DFT code, DD-RSH-CAM single point (6 atoms, 162 k-points): 97 s on 16 vCPUs (Intel Xeon).", "Our DFT code, DD-RSH-CAM's screened stand-in single point with band energies (6 atoms, 162 k-points, bands at 1 k-point): 3.8 min on 16 vCPUs (Intel Xeon).", "Our DFT code, r²SCAN single point, 2 runs (6 atoms): 5 s (81 k-points) and 14 s (320 k-points) on 4 vCPUs (AMD EPYC).", "Our DFT code, r²SCAN single point with band energies, 2 runs (6 atoms, 81 k-points): 7 s (bands at 18 k-points) and 14 s (bands at 79 k-points) on 4 vCPUs (AMD EPYC).", "Our DFT code, HSE06 single point with band energies (6 atoms, 162 k-points, bands at 1 k-point): 37 s on 16 vCPUs (AMD EPYC).", "Our DFT code, r²SCAN single point with band energies (6 atoms, 192 k-points, bands at 4 k-points): 12 s on 4 vCPUs (Intel Xeon).", "Our DFT code, r²SCAN DFPT Γ-point phonons, permittivity and Born charges with their ground state (6 atoms, 160 k-points, further k-points of its own for the field's response): 20 s on 16 vCPUs (Intel Xeon).", "pydefect, finite-size charge corrections, 23 runs: 2 to 4 s each on 4 vCPUs, summing to 51 s.", "Its runs, timed or not, include those on the perfect crystal, and the semilocal search for the defect's structures."]}}